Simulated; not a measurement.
{"molecule": "HCN", "what": "The cross section and rate for the ionisation of hydrogen cyanide by electrons, with its polarisability, in the gas", "formula": "CHN", "smiles": "C#N", "about": "Each species is calculated as one molecule in vacuum, in its lowest form found. Molecules are chosen to fill series, and some have never been made.", "series": ["The ions of the nitriles XCN, in the gas", "The ions of CNHₙ, in the gas"], "method": {"structure": "The lowest form found of the neutral, a singlet, from starts that the learned potential OrbMol-v2 proposed. It was relaxed in ωB97X-D3(BJ), in PySCF.", "cross_section": "The binary-encounter-Bethe (BEB) model of Kim and Rudd (Phys. Rev. A 50, 3954), a formula with no fitted constant, on the binding and kinetic energies of Hartree–Fock orbitals from PySCF 2.15.1. Those are in def2-TZVP. The level with the largest share (100%) of the orbital that ωB97X-D3(BJ)'s ion lacks is moved to ωB97M-V's vertical ionisation energy, as is any that lies above that, and the others keep Hartree–Fock's energies, which are often too deep. The rates depend strongly on those levels, so they're rougher than the peak. It's the total over all the ions that a collision gives, but leaves out excitation followed by autoionisation. Orbitals of like energies are listed together.", "on_G₀W₀'s_levels": "The same sum, on ωB97X-D3(BJ)'s orbitals in that basis, with their binding energies from PySCF's G₀W₀ (density-fitted, by analytic continuation), and with no level moved. Each estimates a band of the photoelectron spectrum, without spin–orbit coupling, though beyond about 20 eV a real band often breaks up into satellites. Levels that DFT puts deeper than 40 eV only keep DFT's energies, and are marked so. A level's make-up is Löwdin's, in the free atoms' orbitals.", "dipole_and_polarisability": "ωB97M-V without its VV10 term, in PySCF, with all electrons in x2c-TZVPPall and diffuse functions. The polarisability is the electronic part alone, from the dipole in small static fields."}, "checks_against_measurements": ["On 13 measured peak cross sections of main-group molecules (etchants, CO2 and halides of Si, Ga, Ge and Sn), BEB on Hartree–Fock's levels is off by a mean of 1.54 Å² (20.6%), and it misses the limits that were set beforehand (20% in values, 50% in their differences, and 85% of those with the right sign). Its mean signed error is -9.8%, and its largest is 3.71 Å². Its differences between related molecules are 38% off, and 10 of the 11 that are clearly not zero have the right sign. On those 13, BEB on G₀W₀'s levels is off by 22.7%, and misses the limits too. On 7 more (alcohols, oxides of nitrogen and C2H2), which are too few to judge, the two are off by 12.5% and 20.6%, or 16.1% and 19.5% with a rough value for SiMe4.", "The rates, and the cross sections away from the peak, aren't checked.", "On 240 measured photoelectron bands up to 20 eV, of 50 small closed-shell molecules with no metal (matched in order), G₀W₀ is off by a mean of 0.24 eV (1.6%) and at most 1.0 eV, which passes the limit of 3% that was set beforehand. On 58 measured first bands of closed shells, many with heavy atoms, G₀W₀ is off by a mean of 0.15 eV (1.3%) and at most 0.5 eV, which passes the limit of 3% that was set beforehand. Radicals' aren't checked.", "On 16 measured polarisabilities (of hydrides, halides, three metallocenes and OsO4), ωB97M-V is off by a mean of 0.31 Å³ (3.6%), which passes the limit of 6% that was set beforehand, as do its trends. Its mean signed error is -2.2%, and its largest is 0.93 Å³. Its differences between related molecules are 11% off, and 23 of the 23 that are clearly not zero have the right sign."], "vertical_ionisation_energy_eV": {"ωB97M-V": 13.62, "PBE0-D3(BJ)": 13.65, "r²SCAN-D4": 13.66, "B2GP-PLYP-D3(BJ)": 13.79, "CCSD(T)": 13.85}, "Hartree–Fock_orbitals_[binding_eV,kinetic_eV,electrons]": [[13.6, 36.8, 4, "moved to the ionisation energy"], [15.8, 54.0, 2], [22.0, 34.9, 2], [33.7, 61.6, 2], [307.2, 435.7, 2], [424.4, 602.1, 2]], "BEB_cross_section_Å²": {"15 eV": 0.16, "20 eV": 0.861, "30 eV": 2.0, "50 eV": 3.06, "70 eV": 3.38, "100 eV": 3.39, "200 eV": 2.8, "500 eV": 1.7, "1000 eV": 1.04}, "its_peak": {"eV": 84, "Å²": 3.43}, "BEB_rate_coefficient_for_Maxwellian_electrons_m³_per_s": {"kT = 2 eV": {"value": 2.3e-17, "with_the_methods'_highest_and_lowest_ionisation_energies": [2e-17, 2.3e-17]}, "kT = 3 eV": {"value": 3.1e-16, "with_the_methods'_highest_and_lowest_ionisation_energies": [2.8e-16, 3.1e-16]}, "kT = 5 eV": {"value": 2.9e-15, "with_the_methods'_highest_and_lowest_ionisation_energies": [2.7e-15, 2.9e-15]}, "kT = 10 eV": {"value": 1.9e-14, "with_the_methods'_highest_and_lowest_ionisation_energies": [1.8e-14, 1.9e-14]}}, "on_G₀W₀'s_levels": {"G₀W₀_levels_[binding_eV,kinetic_eV,electrons,make-up]": [[13.7, 38.6, 4, "52% N 2p, 45% C 2p"], [14.2, 54.8, 2, "66% N 2p, 27% N 2s"], [20.7, 35.6, 2, "36% C 2p, 33% H 1s"], [29.1, 62.8, 2, "44% N 2s, 25% C 2s"], [281.0, 435.1, 2, "99% C 1s", "DFT's"], [392.8, 601.4, 2, "99% N 1s", "DFT's"]], "BEB_cross_section_Å²": {"15 eV": 0.172, "20 eV": 0.922, "30 eV": 2.12, "50 eV": 3.26, "70 eV": 3.58, "100 eV": 3.59, "200 eV": 2.96, "500 eV": 1.79, "1000 eV": 1.1}, "its_peak": {"eV": 84, "Å²": 3.63}, "BEB_rate_coefficient_for_Maxwellian_electrons_m³_per_s": {"kT = 2 eV": 2.5e-17, "kT = 3 eV": 3.4e-16, "kT = 5 eV": 3.1e-15, "kT = 10 eV": 2e-14}, "agreement": "Its first level, at 13.73 eV, is 1% above ωB97M-V's vertical ionisation energy. Its peak is 6% above that on Hartree–Fock's levels, and its rate at kT = 3 eV is 8% above theirs."}, "in_ωB97M-V": {"dipole_moment_D": 3.06, "mean_polarisability_Å³": 2.55}, "atoms_in_ωB97X-D3(BJ)_Å": "C 0.000 0.000 0.000; N 0.993 0.568 0.058; H -0.927 -0.530 -0.054", "run_times": ["ωB97X-D3(BJ) relaxations of a neutral species, with its vibrations, and its single points in four functionals and with spin–orbit coupling, and its ions at that structure, its Hartree–Fock orbitals and its dipole in small fields, in PySCF (3 atoms): 43 s on 4 vCPUs (AMD EPYC).", "ωB97X-D3(BJ) single points of a neutral and its cation, with the neutral's Hartree–Fock orbitals and G0W0 levels, in PySCF (3 atoms): 10 s on 4 vCPUs (AMD EPYC)."]}